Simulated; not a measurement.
{"material": "amorphous In₀.₉Er₀.₁O₁.₅ on monolayer WS₂", "family": "amorphous insulators on monolayer channels", "design": {"channel": "WS2", "host": "In", "guest": "Er", "share": 0.1, "nitrogen": 0}, "what": "one periodic stack of amorphous In₀.₉Er₀.₁O₁.₅ and monolayer WS₂, with two interfaces", "formula": "Er5In45W12H8O79S24", "method": "A stack is periodic, with one perfect trigonal prismatic sheet of 12 formula units between the two faces of a film of the insulator. The film was melted and quenched alone by the learned potential PET-MAD, with every mass set to 25 u, and four hydrogens on each face, which extra anions balance (two H₂O in an oxide). Restraints kept it within 21 Å, the anions apart, and each hydrogen on an anion near its face. That potential, with D3's dispersion, laid the sheet on the film and set the stack's height. Then r²SCAN+rVV10 relaxed its atoms for up to about eight steps at Γ, and r²SCAN at one other k-point lined up the sheet and the film's middle by the potentials at their atoms. The insulator's edges are medians over 6 cells of the glass alone, which PET-MAD quenched and r²SCAN relaxed. They are from PBE0 with 1/ε∞ of exact exchange, in one snapshot of PET-MAD's zero-point and 300 K vibrations. The sheet is cut from the 2H crystal, as r²SCAN+rVV10 relaxes that. Its edges are the free sheet's in HSE06, each moved as spin–orbit coupling moves r²SCAN's. The code is our DFT code, but for the crystal, the spin–orbit shifts and the glass's ε∞, which are VASP's.", "check_against_measurements": {"summary": "This method failed its check, against 20 barriers for holes by photoemission on MoS₂ and WS₂ of one or more layers. A change of insulator was 1.31 eV off (root mean square), where 0.5 was allowed and predicting no change gives 1.28. The values were 1.0 eV off, and the worst, one each of TiO₂ and ZnO, 2.5 eV. Three changes of channel on silica were 0.95 eV off, against 0.57. Six conduction edges by internal photoemission were from 0.4 eV too low to 1.4 eV too high. These figures are from before hydrogen was tethered to the anions in the melt. The channel's gap, which the barrier for electrons subtracts, is unchecked, as are the density, the permittivity and the bonds.", "properties": {}}, "known_limit": "Where our DFT code holds a lanthanide's 4f shell in the core, it uses pslibrary's PAW files with an added f projector. That projector was set by agreement with VASP, so a repeat in VASP isn't wholly independent.", "caveats": ["The barriers rest on the dipoles of the film's faces, which the potential and the assumed amount of hydrogen set, and the standard errors leave that out. The potential feels no long-range field, and nothing keeps a film unpolarised. So a stack's barriers are for the film's middle, between faces whose own can differ by 2 eV. An insulator that is grown on a sheet may meet it quite differently, and its screening of the sheet's gap isn't included.", "A stack has a gap if r²SCAN gives it over 0.3 eV at its one k-point. The others are averaged in, and the mean is unsound if they are the majority.", "The learned potential treated Er as Y. DFT has Er with its 4f shell in the core, so the edges leave out any 4f levels.", "By our own rule, a cell is partly crystallised if its cations' strongest Bragg peak is over half a perfect crystal's. Glassy ones have 0.15 to 0.4 of it, and some lie between.", "The hybrid's gaps of these glasses can miss those of real films by about 2 eV either way. Silica's is 9.9 eV against a measured 8.9 (Afanas'ev and Stesmans, 2000).", "The quick quench leaves defects in some films, such as molecules of water, or silicon with under four anions."], "this_stack": {"electron_barrier_ev": -0.715, "hole_barrier_ev": 1.336, "r2scan_gap_at_one_k_point_ev": 1.7}, "mean_of_all_stacks": {"electron_barrier_ev": -0.679, "hole_barrier_ev": 1.299, "percent_with_a_gap": 100.0}, "partly_crystallised": false, "strongest_bragg_peak_of_the_cations": 0.31, "closest_pair_across_without_hydrogen": {"atoms": "S–O", "angstrom": 2.89}, "hydrogens_on_no_anion": 0, "oxygens_with_two_or_more_hydrogens": 0, "quench_ps": 15.0, "structure_from_learned_potential": {"lattice_angstrom": [[10.97, 0.0, 0.0], [-5.485, 9.5, 0.0], [0.0, 0.0, 25.386]], "sites_fractional": [["W", 0.1686, 0.6669, 0.0538], ["S", 0.836, 0.3334, 0.9922], ["S", 0.8352, 0.3334, 0.115], ["W", 0.3357, 0.9998, 0.054], ["S", 0.0024, 0.6675, 0.9926], ["S", 0.0017, 0.6652, 0.1159], ["W", 0.1702, 0.1664, 0.0551], ["S", 0.8354, 0.8328, 0.9939], ["S", 0.8348, 0.8329, 0.1164], ["W", 0.3345, 0.4995, 0.0546], ["S", 0.0039, 0.1656, 0.9934], ["S", 0.0032, 0.1677, 0.1155], ["W", 0.5023, 0.835, 0.054], ["S", 0.169, 0.4995, 0.9925], ["S", 0.1677, 0.5003, 0.1153], ["W", 0.5032, 0.3333, 0.0544], ["S", 0.1676, 0.9994, 0.9935], ["S", 0.1694, 0.9997, 0.1164], ["W", 0.6683, 0.6658, 0.0547], ["S", 0.3363, 0.3327, 0.9938], ["S", 0.3367, 0.3345, 0.1162], ["W", 0.8353, 0.9999, 0.0549], ["S", 0.5018, 0.6666, 0.9934], ["S", 0.5004, 0.6678, 0.1147], ["W", 0.6687, 0.1665, 0.0536], ["S", 0.3357, 0.8336, 0.992], ["S", 0.3351, 0.8332, 0.1157], ["W", 0.8352, 0.4999, 0.0537], ["S", 0.5015, 0.1666, 0.9919], ["S", 0.5028, 0.1666, 0.1157], ["W", 0.0024, 0.8326, 0.0549], ["S", 0.6684, 0.5008, 0.9926], ["S", 0.6692, 0.4998, 0.116], ["W", 0.0021, 0.3337, 0.054], ["S", 0.6708, 1.0, 0.9925], ["S", 0.6692, 0.0015, 0.1159], ["In", 0.7043, 0.3299, 0.6204], ["In", 0.737, 0.0797, 0.8333], ["In", 0.3912, 0.4238, 0.2571], ["In", 0.3456, 0.1777, 0.6287], ["O", 0.7921, 0.7944, 0.7049], ["O", 0.5238, 0.3356, 0.5973], ["O", 0.6588, 0.123, 0.3304], ["In", 0.6653, 0.0116, 0.6277], ["O", 0.528, 0.8476, 0.6822], ["In", 0.4793, 0.942, 0.3096], ["O", 0.1524, 0.4165, 0.4324], ["In", 0.8262, 0.2073, 0.2766], ["In", 0.1673, 0.6218, 0.7742], ["O", 0.641, 0.8616, 0.7994], ["In", 0.5102, 0.729, 0.4993], ["O", 0.8465, 0.0514, 0.5781], ["In", 0.8486, 0.9038, 0.5258], ["O", 0.2456, 0.3608, 0.8833], ["In", 0.4239, 0.4452, 0.8309], ["O", 0.6647, 0.6977, 0.5401], ["O", 0.7886, 0.0014, 0.2634], ["In", 0.2013, 0.3433, 0.505], ["O", 0.6083, 0.5624, 0.329], ["O", 0.5354, 0.9913, 0.8697], ["O", 0.0418, 0.9671, 0.7844], ["O", 0.1523, 0.1632, 0.2925], ["O", 0.9939, 0.6582, 0.7852], ["O", 0.8111, 0.2488, 0.4389], ["O", 0.9932, 0.3585, 0.3269], ["In", 0.0708, 0.731, 0.3213], ["In", 0.6041, 0.5494, 0.6], ["O", 0.307, 0.0073, 0.5714], ["O", 0.1098, 0.1698, 0.6928], ["O", 0.8639, 0.7892, 0.4547], ["O", 0.5077, 0.305, 0.8303], ["O", 0.9159, 0.139, 0.7848], ["O", 0.8633, 0.7878, 0.2581], ["In", 0.1095, 0.8345, 0.615], ["O", 0.9966, 0.8448, 0.5518], ["In", 0.3715, 0.6708, 0.6244], ["O", 0.7319, 0.8383, 0.3567], ["O", 0.5715, 0.6025, 0.2223], ["In", 0.0627, 0.5467, 0.6595], ["O", 0.5192, 0.6389, 0.8763], ["O", 0.5317, 0.2883, 0.3769], ["O", 0.2628, 0.452, 0.209], ["In", 0.1414, 0.4902, 0.2599], ["O", 0.236, 0.9858, 0.6737], ["In", 0.8364, 0.1769, 0.5141], ["O", 0.3871, 0.0518, 0.7682], ["O", 0.5589, 0.1196, 0.6624], ["In", 0.769, 0.6776, 0.3858], ["O", 0.6954, 0.2045, 0.7809], ["In", 0.1637, 0.5973, 0.5218], ["In", 0.6345, 0.2746, 0.4446], ["O", 0.4015, 0.2836, 0.7049], ["O", 0.9934, 0.5742, 0.4804], ["O", 0.03, 0.0947, 0.4882], ["In", 0.9533, 0.987, 0.2993], ["O", 0.5134, 0.849, 0.5761], ["Er", 0.0283, 0.2314, 0.6213], ["O", 0.771, 0.3671, 0.2553], ["O", 0.9487, 0.0901, 0.3757], ["O", 0.7032, 0.9487, 0.4809], ["O", 0.3425, 0.7853, 0.4883], ["O", 0.3025, 0.9532, 0.3317], ["O", 0.7871, 0.5364, 0.5835], ["O", 0.6786, 0.4818, 0.4551], ["In", 0.21, 0.0773, 0.5176], ["In", 0.5657, 0.281, 0.7513], ["In", 0.3744, 0.6497, 0.3683], ["O", 0.9129, 0.2277, 0.8788], ["O", 0.3583, 0.2955, 0.4944], ["In", 0.0866, 0.8317, 0.8346], ["O", 0.1833, 0.6892, 0.5957], ["In", 0.1281, 0.2895, 0.3612], ["In", 0.6542, 0.7605, 0.2809], ["O", 0.8542, 0.9521, 0.8754], ["In", 0.85, 0.6305, 0.5098], ["O", 0.9726, 0.3115, 0.2168], ["O", 0.3764, 0.5874, 0.7753], ["O", 0.4785, 0.6048, 0.4287], ["O", 0.2537, 0.7563, 0.8367], ["In", 0.6628, 0.4091, 0.3129], ["O", 0.8953, 0.3437, 0.6441], ["O", 0.1985, 0.4597, 0.6431], ["In", 0.3245, 0.1537, 0.329], ["O", 0.4844, 0.8672, 0.3879], ["In", 0.2294, 0.1028, 0.7433], ["O", 0.6686, 0.1642, 0.5601], ["Er", 0.072, 0.1586, 0.8472], ["O", 0.9833, 0.6816, 0.669], ["Er", 0.7205, 0.0116, 0.3972], ["Er", 0.2758, 0.4042, 0.7147], ["O", 0.4564, 0.7538, 0.288], ["In", 0.0362, 0.9859, 0.419], ["O", 0.1901, 0.1922, 0.5831], ["In", 0.3985, 0.9381, 0.7022], ["In", 0.4488, 0.7724, 0.8451], ["O", 0.2547, 0.7179, 0.7015], ["O", 0.0013, 0.8596, 0.3514], ["O", 0.4908, 0.0723, 0.4606], ["In", 0.4649, 0.9861, 0.5347], ["O", 0.213, 0.023, 0.87], ["O", 0.0315, 0.3476, 0.541], ["O", 0.4635, 0.2889, 0.272], ["O", 0.4881, 0.5782, 0.661], ["O", 0.8846, 0.7112, 0.8759], ["O", 0.0847, 0.6385, 0.2556], ["O", 0.0665, 0.4329, 0.7362], ["O", 0.2871, 0.4722, 0.3203], ["In", 0.3154, 0.8858, 0.4207], ["O", 0.1868, 0.6785, 0.3785], ["O", 0.6508, 0.5958, 0.7815], ["In", 0.7235, 0.7446, 0.8442], ["O", 0.1885, 0.9536, 0.452], ["Er", 0.9896, 0.4692, 0.4056], ["O", 0.8326, 0.0988, 0.6807], ["In", 0.455, 0.4029, 0.4251], ["In", 0.9157, 0.0017, 0.7272], ["O", 0.7349, 0.4197, 0.7055], ["O", 0.8651, 0.5549, 0.3577], ["In", 0.5801, 0.7193, 0.73], ["In", 0.4208, 0.091, 0.852], ["O", 0.2438, 0.2776, 0.7895], ["O", 0.3318, 0.5577, 0.5403], ["O", 0.2609, 0.2248, 0.394], ["In", 0.8582, 0.2698, 0.7287], ["In", 0.8373, 0.6339, 0.7293], ["H", 0.8592, 0.4529, 0.2475], ["H", 0.5243, 0.6261, 0.1953], ["H", 0.8668, 0.7899, 0.2201], ["H", 0.0242, 0.2672, 0.2043], ["H", 0.2567, 0.4092, 0.916], ["H", 0.8626, 0.6171, 0.8662], ["H", 0.8485, 0.9443, 0.9134], ["H", 0.8987, 0.2615, 0.9119]]}, "structure_after_r2scan": {"lattice_angstrom": [[10.97, 0.0, 0.0], [-5.485, 9.5, 0.0], [0.0, 0.0, 25.386]], "sites_fractional": [["W", 0.1069, 0.5791, 0.053], ["S", 0.7731, 0.2456, 0.9914], ["S", 0.7728, 0.2452, 0.1155], ["W", 0.2732, 0.9118, 0.053], ["S", 0.9395, 0.5786, 0.9914], ["S", 0.9403, 0.5783, 0.1152], ["W", 0.1073, 0.0781, 0.0542], ["S", 0.7737, 0.7461, 0.9915], ["S", 0.7731, 0.7447, 0.1152], ["W", 0.2728, 0.4114, 0.0529], ["S", 0.9412, 0.0794, 0.9929], ["S", 0.9402, 0.0794, 0.1157], ["W", 0.44, 0.7452, 0.0528], ["S", 0.1055, 0.412, 0.9913], ["S", 0.108, 0.4133, 0.1143], ["W", 0.4402, 0.2455, 0.0535], ["S", 0.1059, 0.9117, 0.9916], ["S", 0.1069, 0.9109, 0.1156], ["W", 0.6067, 0.5788, 0.0529], ["S", 0.2728, 0.2431, 0.9919], ["S", 0.2741, 0.2465, 0.1157], ["W", 0.7733, 0.9117, 0.0538], ["S", 0.4395, 0.5782, 0.9912], ["S", 0.4392, 0.5779, 0.1138], ["W", 0.6069, 0.0787, 0.0531], ["S", 0.2736, 0.7456, 0.9909], ["S", 0.2737, 0.7451, 0.1149], ["W", 0.773, 0.4117, 0.0534], ["S", 0.4402, 0.0793, 0.9912], ["S", 0.4401, 0.0785, 0.115], ["W", 0.94, 0.7452, 0.0534], ["S", 0.6066, 0.4118, 0.9913], ["S", 0.6066, 0.4128, 0.1152], ["W", 0.9397, 0.2463, 0.0535], ["S", 0.6078, 0.9121, 0.9913], ["S", 0.6059, 0.9115, 0.1152], ["In", 0.7185, 0.3506, 0.6212], ["In", 0.7606, 0.1023, 0.8336], ["In", 0.3973, 0.4482, 0.2586], ["In", 0.3561, 0.2018, 0.6283], ["O", 0.8107, 0.8157, 0.7038], ["O", 0.5375, 0.3571, 0.5975], ["O", 0.6817, 0.1517, 0.3387], ["In", 0.6836, 0.0343, 0.6278], ["O", 0.5496, 0.8722, 0.683], ["In", 0.5109, 0.9699, 0.3112], ["O", 0.1741, 0.4529, 0.4343], ["In", 0.8396, 0.2362, 0.2821], ["In", 0.1931, 0.6463, 0.772], ["O", 0.6603, 0.8838, 0.7992], ["In", 0.5269, 0.753, 0.4996], ["O", 0.864, 0.0751, 0.5781], ["In", 0.8651, 0.9271, 0.5261], ["O", 0.2629, 0.3771, 0.8827], ["In", 0.4408, 0.4669, 0.8302], ["O", 0.6815, 0.7217, 0.5413], ["O", 0.7896, 0.0221, 0.2696], ["In", 0.2133, 0.3631, 0.5065], ["O", 0.6074, 0.5806, 0.3292], ["O", 0.5576, 0.0166, 0.8695], ["O", 0.0623, 0.9883, 0.7832], ["O", 0.1629, 0.2037, 0.288], ["O", 0.0183, 0.6817, 0.7826], ["O", 0.8325, 0.2749, 0.4393], ["O", 0.006, 0.3901, 0.3306], ["In", 0.0622, 0.7495, 0.3225], ["In", 0.621, 0.5714, 0.6007], ["O", 0.3229, 0.0299, 0.5716], ["O", 0.1306, 0.1937, 0.6912], ["O", 0.8788, 0.8099, 0.4551], ["O", 0.5242, 0.3264, 0.8292], ["O", 0.9387, 0.1615, 0.7844], ["O", 0.8785, 0.8086, 0.2641], ["In", 0.1304, 0.8566, 0.6147], ["O", 0.0141, 0.8679, 0.5523], ["In", 0.3867, 0.6921, 0.6247], ["O", 0.7592, 0.8598, 0.3604], ["O", 0.5817, 0.629, 0.2232], ["In", 0.0783, 0.5659, 0.6584], ["O", 0.5376, 0.6624, 0.8761], ["O", 0.5434, 0.3127, 0.3767], ["O", 0.2779, 0.4907, 0.2101], ["In", 0.1502, 0.518, 0.2606], ["O", 0.2561, 0.0088, 0.6738], ["In", 0.8521, 0.2017, 0.5147], ["O", 0.4091, 0.0747, 0.7681], ["O", 0.5827, 0.1456, 0.6651], ["In", 0.7401, 0.6766, 0.3963], ["O", 0.7231, 0.2351, 0.783], ["In", 0.1831, 0.621, 0.5193], ["In", 0.6541, 0.296, 0.4393], ["O", 0.4204, 0.3079, 0.7047], ["O", 0.0062, 0.5931, 0.4817], ["O", 0.0415, 0.1145, 0.4869], ["In", 0.9683, 0.0196, 0.2981], ["O", 0.527, 0.8721, 0.5768], ["Er", 0.0439, 0.2533, 0.6218], ["O", 0.7863, 0.3957, 0.259], ["O", 0.963, 0.1168, 0.3755], ["O", 0.7173, 0.9706, 0.4814], ["O", 0.3598, 0.8091, 0.4867], ["O", 0.3427, 0.9894, 0.3339], ["O", 0.8022, 0.5566, 0.5838], ["O", 0.6892, 0.5021, 0.457], ["In", 0.218, 0.0916, 0.5173], ["In", 0.5865, 0.3027, 0.7508], ["In", 0.3855, 0.6724, 0.3704], ["O", 0.9355, 0.2318, 0.885], ["O", 0.3657, 0.3105, 0.495], ["In", 0.107, 0.8527, 0.8334], ["O", 0.1987, 0.7084, 0.5941], ["In", 0.1396, 0.3176, 0.3624], ["In", 0.6681, 0.7798, 0.2847], ["O", 0.8763, 0.9731, 0.873], ["In", 0.8665, 0.6529, 0.5107], ["O", 0.9823, 0.3272, 0.2208], ["O", 0.3929, 0.6066, 0.7737], ["O", 0.5074, 0.6274, 0.4282], ["O", 0.276, 0.781, 0.835], ["In", 0.6665, 0.432, 0.3122], ["O", 0.9105, 0.363, 0.6444], ["O", 0.2147, 0.4778, 0.6427], ["In", 0.3175, 0.1624, 0.3254], ["O", 0.5058, 0.8876, 0.39], ["In", 0.251, 0.1266, 0.7432], ["O", 0.6835, 0.1847, 0.5614], ["Er", 0.0938, 0.1756, 0.8457], ["O", 0.0019, 0.7034, 0.668], ["Er", 0.7406, 0.0324, 0.3985], ["Er", 0.293, 0.4244, 0.7138], ["O", 0.4727, 0.7761, 0.2904], ["In", 0.0455, 0.0029, 0.4172], ["O", 0.1994, 0.2109, 0.5824], ["In", 0.4186, 0.9615, 0.7018], ["In", 0.4709, 0.7987, 0.8456], ["O", 0.2755, 0.7408, 0.6984], ["O", 0.078, 0.9388, 0.3427], ["O", 0.5046, 0.0987, 0.4607], ["In", 0.481, 0.0095, 0.5338], ["O", 0.2308, 0.046, 0.8687], ["O", 0.0464, 0.3691, 0.5429], ["O", 0.4668, 0.3098, 0.2722], ["O", 0.5039, 0.5999, 0.661], ["O", 0.9061, 0.7319, 0.8743], ["O", 0.0704, 0.6486, 0.2578], ["O", 0.0875, 0.4551, 0.7356], ["O", 0.2958, 0.4987, 0.3218], ["In", 0.3348, 0.9162, 0.4181], ["O", 0.196, 0.7054, 0.3781], ["O", 0.6706, 0.6189, 0.7814], ["In", 0.7426, 0.7653, 0.8445], ["O", 0.1983, 0.9704, 0.4517], ["Er", 0.0068, 0.5016, 0.4056], ["O", 0.8538, 0.1203, 0.68], ["In", 0.4563, 0.4112, 0.4253], ["In", 0.9361, 0.023, 0.7265], ["O", 0.7498, 0.4451, 0.7039], ["O", 0.8725, 0.5882, 0.3625], ["In", 0.5987, 0.7405, 0.7299], ["In", 0.44, 0.1136, 0.8519], ["O", 0.2598, 0.2994, 0.7883], ["O", 0.3501, 0.5804, 0.54], ["O", 0.2677, 0.2437, 0.3922], ["In", 0.8797, 0.2892, 0.7287], ["In", 0.8573, 0.6572, 0.7289], ["H", 0.8769, 0.483, 0.2533], ["H", 0.5285, 0.6555, 0.2001], ["H", 0.8807, 0.7935, 0.2266], ["H", 0.034, 0.2803, 0.2112], ["H", 0.2702, 0.4248, 0.9153], ["H", 0.8824, 0.6366, 0.8655], ["H", 0.8747, 0.9764, 0.9111], ["H", 0.9544, 0.3262, 0.8915]]}, "definitions": "The barrier for holes is the channel's valence edge less the insulator's, and that for electrons is the insulator's conduction edge less the channel's. By our own rule, the glass's valence edge passes over one filled level for every 20 anions, which in oxides usually puts it 0.2 to 0.7 eV under the highest, and with nitrogen can put it further. Its conduction edge passes over up to as many empty levels that are spread over fewer than ten atoms.", "run_times": ["r²SCAN and HSE06 on the channel in our DFT code, 2 runs (3 to 12 atoms): 22 to 28 s each on 16 vCPUs (AMD EPYC, Intel Xeon).", "melt, quench and vibrations of the glass with PET-MAD, 6 runs (115 atoms): 1,859 to 2,438 s each on 4 vCPUs (AMD EPYC).", "r²SCAN relaxation of the glass in our DFT code, 6 runs (115 atoms): 182 to 419 s each on 16 vCPUs (AMD EPYC).", "levels of the glass in our DFT code, once with HSE06 and twice with dielectric-dependent PBE0, 6 runs (115 atoms): 327 to 996 s each on 16 vCPUs (AMD EPYC, Intel Xeon).", "melt and quench of the film with PET-MAD, 16 runs (137 atoms): 881 to 2,602 s each on 4 vCPUs (AMD EPYC, Intel Xeon).", "relaxation of the sheet on the film with PET-MAD and D3, 16 runs (173 atoms): 223 to 581 s each on 4 vCPUs (AMD EPYC, Intel Xeon).", "r²SCAN+rVV10 relaxation of the stack in our DFT code, 16 runs (173 atoms): 62 to 186 s each on 16 vCPUs (AMD EPYC, Intel Xeon)."]}